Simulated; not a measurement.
{"material": "amorphous Ta₂O₅", "defect": "Se in place of O", "method": "These results are calculated by density functional theory, in the hybrid HSE06 unless a key names another functional. The film is modelled by 6 periodic cells, with no surface, which were chosen from 8 for a low energy and a wide gap. First the learned potential PET-MAD-S 1.6 quenched them from the melt at about 70 K/ps, with springs to keep hot anions from pairing. r²SCAN then aged each by keeping whichever of over 100 local disturbances lowered it, and r²SCAN+rVV10 relaxed it to zero stress. Plain r²SCAN then relaxed its atoms once more. Each site is a random O atom of a cell. The film only relaxes about the defect, and isn't melted or annealed with it, so an impurity that was there during growth may be bonded otherwise. Our plane-wave PAW DFT code relaxed each charge at fixed volume and spin, first in r²SCAN (500 eV) from distorted starts and from the neighbouring charges' structures, and then in HSE06 (450 eV) from the best of those, at Γ. Spin–orbit coupling and zero-point motion are left out. Charged cells have Kumagai and Oba's correction, and vertical levels that of Gake et al., both in our own code, with the film's dielectric constants from perturbation theory in r²SCAN, at Γ in one to three of its cells.", "known_error": "In our tests, mostly on vacancies, H and main-group guests in oxides and nitrides, a site's thermodynamic level in HSE06 moved by 0.05 eV in VASP at the same structures (root mean square), by 0.2 in a cell four times as large, and by 0.2 with 60% more starts, which moved a mean of six sites by 0.1. Most hardly moved, and a few by 1 eV or more. Those starts moved HSE06's vertical levels by 0.4 eV, and formation energies in both HSE06 and r²SCAN by 0.2, apart from two sites in Si₃N₄. Where we compared them, HSE06's gaps of such cells lay from about 1.5 eV under measured ones (SiO₂ and AlN) to about 1 over (Nb₂O₅), so whether a level near an edge is in a real film's gap isn't settled.", "check_against_measurements": "In HSE06, eleven vertical levels in amorphous oxides were 0.9 eV from measured absorption, photoemission and detrapping energies (root mean square), which misses our bar of 0.6, though an absorption also has the attraction that these leave out. The error in a change was 1.2 eV, against 2.1 for predicting none. HSE06's thermodynamic levels in two silicate glasses failed against redox potentials in melts: under 80% of pairs were in order, and changes were worse than predicting none. A melt compensates each charge and these cells don't, and the errors follow the defect's charge, by about 1 eV for each unit.", "definitions": "A level is the Fermi level at which two relaxed charges are equal in energy, whatever barrier lies between them. A vertical level keeps the atoms of its first charge, and has no attraction between electron and hole. Each method's edges are its own highest filled and lowest empty levels of the same cell with nothing added. They can be tail states, and they and the film's own traps can lie on the miscoordinated atoms that a fast quench leaves. U is the level at which a charge gains an electron less that at which it loses one. It is given only at sites where every carrier is on or beside the defect, so its mean needn't be the difference of the mean levels. A carrier counts as spread if under about half of it lies in a sphere of 15 atoms' volume. So small a cell can't hold a shallow, hydrogen-like state. A state with no unpaired electron is spin-restricted. Each method has its own state of each charge, which is the lowest that it found, except that one with a spread carrier has to be 0.7 eV lower to count, and one with a carrier trapped elsewhere 0.5 eV. Charges that weren't tried can be lower, as the film itself can trap further carriers. A bond is any contact within 0.45 Å of the covalent radii's sum that no third atom bridges at over 80°. Formation energies have the Fermi level at the method's own valence edge, and exchange atoms with trigonal Se and O₂ molecules. They leave out what the glass itself gained, where undoing the defect shows a gain. An atom's spin or share is that in its Voronoi cell.", "charges_tried": ["+2", "+1", "0", "−1"], "site": "5 of 6", "place_angstrom": [0.89, 6.17, 2.88], "bonds_of_the_O_that_was_there_in_r2scan": "Ta at 2.04, Ta at 2.05, Ta at 2.06 Å", "the_host_cells_atoms_by_number_of_bonds_in_r2scan": {"O": {"2": 46, "3": 28, "4": 1}, "Ta": {"5": 4, "6": 22, "7": 4}}, "structure_before_relaxing_made_from_the_r2scan_host": {"lattice_angstrom": [[11.188, -0.169, 0.145], [-0.169, 11.082, -0.002], [0.145, -0.003, 11.201]], "positions_angstrom": {"O1": [6.1, 0.51, 3.44], "O2": [3.11, 2.19, 7.35], "O3": [4.38, 4.87, 0.02], "O4": [6.13, 5.09, 5.58], "O5": [0.82, 10.47, 2.0], "O6": [4.6, 9.61, 4.82], "O7": [9.09, 10.78, 1.97], "O8": [0.57, 0.98, 8.39], "O9": [0.73, 4.13, 7.54], "O10": [9.71, 7.68, 3.4], "O11": [3.5, 2.63, 1.59], "O12": [9.59, 8.35, 9.29], "O13": [4.01, 9.97, 1.25], "O14": [8.76, 10.92, 9.41], "O15": [4.6, 9.09, 10.07], "O16": [3.33, 5.51, 2.93], "O17": [3.1, 0.1, 9.02], "O18": [5.71, 1.5, 1.23], "O19": [4.59, 2.23, 10.13], "O20": [6.05, 4.83, 8.09], "O21": [6.39, 0.8, 9.21], "O22": [9.71, 0.14, 6.88], "O23": [9.81, 6.3, 5.38], "O24": [10.11, 3.0, 6.06], "O25": [3.86, 6.84, 5.2], "O26": [0.37, 4.98, 4.87], "O27": [10.15, 3.55, 3.37], "O28": [6.95, 10.17, 12.5], "O29": [2.79, 3.98, 9.33], "O30": [-0.03, 6.55, 7.56], "O31": [8.14, 2.35, 8.05], "O32": [9.14, 8.61, 0.85], "O33": [0.93, 9.66, 8.52], "O34": [7.57, 3.11, 5.21], "O35": [7.09, 9.66, 7.77], "O36": [0.01, 6.6, 10.35], "O37": [0.49, 1.55, 3.14], "O38": [8.79, 1.08, 3.94], "O39": [1.52, 7.44, 5.15], "O40": [5.89, 5.18, 2.36], "O41": [2.36, 9.25, 3.44], "O42": [8.45, 7.59, 7.0], "O43": [1.82, 1.86, 10.88], "O44": [2.09, 7.64, 9.39], "O45": [1.74, 10.23, 5.74], "O46": [2.69, 7.3, 1.06], "O47": [7.92, 6.28, 9.79], "O48": [4.79, 10.83, 7.16], "O49": [7.19, 0.45, 6.14], "O50": [6.9, 3.79, 10.48], "O51": [0.43, 8.21, 1.3], "O52": [1.65, 4.66, 0.56], "O53": [2.71, 4.32, 5.5], "O54": [5.72, 6.98, 11.16], "O55": [10.16, 5.57, 1.59], "O56": [7.99, 1.14, 0.3], "O57": [3.09, 0.8, 3.71], "O58": [7.5, 2.82, 2.52], "O59": [0.53, 1.07, 5.44], "O60": [8.24, 5.35, 3.58], "O61": [7.25, 9.03, 10.39], "O62": [5.06, 3.07, 3.88], "O63": [3.33, 8.65, 7.23], "O64": [7.87, 9.23, 5.02], "O65": [10.68, -0.37, -0.19], "O66": [5.18, 7.85, 2.11], "O67": [5.91, 7.12, 8.54], "O68": [3.61, 5.64, 7.52], "O69": [5.64, 2.48, 7.24], "O70": [10.62, 9.77, 4.23], "O71": [2.04, 9.85, 10.88], "O72": [10.64, 8.9, 6.71], "O73": [8.71, 4.79, 7.34], "O74": [5.92, 7.94, 6.22], "Ta75": [8.67, 10.23, 11.2], "Ta76": [4.54, 1.67, 2.87], "Ta77": [6.48, 2.0, 10.72], "Ta78": [6.83, 4.14, 3.71], "Ta79": [2.9, 3.38, -0.1], "Ta80": [3.0, 8.69, 5.35], "Ta81": [2.57, 3.99, 7.44], "Ta82": [1.21, 0.3, 10.06], "Ta83": [7.77, 7.99, 8.67], "Ta84": [10.18, 5.46, 3.55], "Ta85": [0.65, 6.26, 0.85], "Ta86": [8.11, 0.46, 7.83], "Ta87": [3.06, 9.19, 9.05], "Ta88": [5.53, 8.94, 0.55], "Ta89": [11.35, 10.69, 7.07], "Ta90": [5.21, 6.3, 6.72], "Ta91": [6.24, 5.57, 9.9], "Ta92": [4.51, 6.12, 1.58], "Ta93": [7.18, 3.6, 6.96], "Ta94": [10.26, 9.18, 2.29], "Ta95": [4.57, 1.22, 8.19], "Ta96": [10.3, 2.02, 4.45], "Ta97": [7.61, 0.88, 2.38], "Ta98": [10.47, 4.8, 6.7], "Ta99": [0.14, 7.77, 8.89], "Ta100": [9.44, 8.26, 5.37], "Ta101": [1.36, 0.01, 3.9], "Ta102": [2.2, 5.79, 4.43], "Ta103": [6.16, 9.85, 5.91], "Ta104": [2.3, 9.15, 1.49], "Se105": [0.89, 6.17, 2.88]}}, "gap_in_hse06_ev": 4.89, "gap_in_r2scan_ev": 3.77, "levels": [{"charges": "+2/+1", "above_valence_edge_in_hse06_ev": 4.34, "below_conduction_edge_in_hse06_ev": 0.54, "above_valence_edge_in_r2scan_ev": 3.36}, {"charges": "+1/0", "above_valence_edge_in_hse06_ev": 2.39, "below_conduction_edge_in_hse06_ev": 2.5, "above_valence_edge_in_r2scan_ev": 1.66}, {"charges": "0/−1", "above_valence_edge_in_hse06_ev": 4.71, "below_conduction_edge_in_hse06_ev": 0.18, "above_valence_edge_in_r2scan_ev": 3.67, "notes_on_hse06": ["Here the spin changes on the atoms beside the Se, and hardly on the Se itself."]}, {"charges": "+2/0", "above_valence_edge_in_hse06_ev": 3.37, "below_conduction_edge_in_hse06_ev": 1.52, "above_valence_edge_in_r2scan_ev": 2.51}], "vertical_levels": [{"from_charge": "+1", "to_charge": "+2", "above_valence_edge_in_hse06_ev": 1.75, "below_conduction_edge_in_hse06_ev": 3.14}, {"from_charge": "+1", "to_charge": "0", "above_valence_edge_in_hse06_ev": 4.16, "below_conduction_edge_in_hse06_ev": 0.73}, {"from_charge": "0", "to_charge": "+1", "above_valence_edge_in_hse06_ev": 1.22, "below_conduction_edge_in_hse06_ev": 3.67}, {"from_charge": "−1", "to_charge": "0", "above_valence_edge_in_hse06_ev": 3.96, "below_conduction_edge_in_hse06_ev": 0.93}], "u_by_charge_in_hse06_ev": {"+1": -1.95, "0": 2.32}, "states_in_hse06": [{"charge": "+2", "unpaired_electrons": 0, "carriers": "on or beside the defect", "lowest_of_the_charges_tried_at_fermi_levels": "below 3.37 eV", "formation_energy_in_r2scan_ev": 0.44, "correction_included_in_hse06_ev": 0.36, "bonds_of_the_added_Se": "O at 1.79, Ta at 2.61, Ta at 2.94 Å", "new_bonds_between_anions": ["O26–Se105 at 1.79 Å"], "unpaired_electrons_tried_in_either_method": [0, 2], "starts": {"HSE06": 2, "r²SCAN": 16}, "largest_force_ev_per_angstrom": 0.021, "relaxed_positions_of_atoms_that_moved_over_0.15_angstrom": {"O2": [3.02, 1.79, 7.57], "O4": [5.3, 5.13, 5.11], "O7": [9.07, 10.78, 2.13], "O8": [0.62, 1.12, 8.29], "O9": [0.59, 3.9, 7.48], "O10": [9.49, 7.76, 3.48], "O11": [3.47, 2.58, 1.44], "O12": [10.05, 8.0, 9.28], "O13": [4.05, 9.84, 1.35], "O14": [8.69, 10.27, 9.37], "O15": [5.03, 9.19, 10.23], "O16": [3.36, 5.22, 2.82], "O17": [3.26, -0.21, 9.25], "O18": [5.82, 1.64, 1.2], "O20": [6.06, 5.05, 7.73], "O21": [6.48, 0.65, 9.38], "O22": [9.62, 0.01, 6.99], "O23": [9.85, 6.07, 5.37], "O24": [10.11, 3.24, 5.83], "O25": [3.63, 6.9, 5.05], "O26": [1.45, 5.22, 4.7], "O27": [10.27, 3.89, 3.34], "O29": [2.96, 3.95, 9.15], "O30": [0.1, 6.36, 7.56], "O31": [8.18, 2.08, 8.15], "O32": [9.55, 8.79, 0.79], "O33": [0.73, 9.89, 8.54], "O34": [7.32, 3.47, 5.5], "O35": [6.95, 9.31, 7.94], "O36": [0.74, 6.86, 10.18], "O37": [0.62, 1.69, 3.09], "O38": [8.86, 1.33, 3.9], "O39": [1.81, 8.08, 6.7], "O40": [5.88, 5.06, 2.21], "O41": [2.29, 9.29, 3.57], "O42": [8.61, 7.49, 7.14], "O43": [1.87, 1.87, 10.66], "O44": [2.51, 8.11, 9.13], "O45": [1.78, 10.47, 5.77], "O47": [7.54, 6.47, 9.51], "O48": [4.75, 10.59, 7.5], "O49": [7.03, 0.15, 6.3], "O50": [6.76, 3.79, 9.98], "O51": [0.51, 8.12, 1.73], "O53": [2.68, 3.17, 5.45], "O55": [10.24, 5.82, 1.43], "O57": [3.12, 0.74, 3.53], "O58": [7.39, 2.91, 2.72], "O59": [0.35, 1.17, 5.39], "O60": [7.94, 5.54, 3.66], "O61": [7.5, 8.74, 10.79], "O62": [4.77, 3.16, 3.8], "O63": [4.29, 8.37, 6.98], "O64": [7.91, 9.18, 5.24], "O65": [10.57, 0.0, -0.27], "O66": [5.23, 7.71, 2.22], "O67": [4.82, 6.8, 8.69], "O68": [3.34, 5.16, 6.77], "O69": [5.61, 2.43, 7.51], "O71": [1.79, 9.9, 11.13], "O73": [8.76, 4.63, 7.78], "O74": [6.29, 7.44, 5.95], "Ta75": [8.73, 10.25, 11.35], "Ta78": [6.61, 4.24, 3.8], "Ta81": [2.38, 3.59, 7.37], "Ta83": [8.27, 8.14, 8.95], "Ta84": [9.78, 5.69, 3.25], "Ta85": [0.84, 6.38, 0.68], "Ta86": [8.0, 0.21, 7.89], "Ta87": [3.93, 9.19, 8.79], "Ta88": [5.67, 8.86, 0.75], "Ta90": [4.94, 6.44, 6.69], "Ta91": [5.89, 5.65, 9.76], "Ta93": [7.19, 3.51, 7.32], "Ta94": [10.3, 9.27, 2.5], "Ta95": [4.53, 1.15, 8.41], "Ta96": [10.41, 2.22, 4.29], "Ta98": [10.32, 4.83, 6.84], "Ta99": [0.7, 7.91, 8.39], "Ta100": [9.42, 8.14, 5.57], "Ta102": [3.36, 4.73, 4.68], "Ta103": [6.1, 9.45, 6.09], "Se105": [1.05, 6.58, 3.61]}}, {"charge": "+1", "unpaired_electrons": 1, "carriers": "on or beside the defect", "formation_energy_in_r2scan_ev": 3.8, "correction_included_in_hse06_ev": 0.16, "bonds_of_the_added_Se": "Ta at 2.63, Ta at 2.63, Ta at 2.90 Å", "atoms_with_most_spin": [{"atom": "Se105", "spin": 0.5}, {"atom": "O26", "spin": 0.24, "from_the_added_atom_angstrom": 2.3, "bonds": "Ta at 1.98, Ta at 2.05 Å"}], "unpaired_electrons_tried_in_either_method": [1], "starts": {"HSE06": 2, "r²SCAN": 17}, "largest_force_ev_per_angstrom": 0.024, "relaxed_positions_of_atoms_that_moved_over_0.15_angstrom": {"O1": [6.09, 0.52, 3.29], "O2": [3.02, 1.85, 7.44], "O4": [5.12, 5.1, 5.06], "O8": [0.59, 1.11, 8.29], "O9": [0.62, 3.84, 7.59], "O10": [9.45, 7.76, 3.41], "O11": [3.46, 2.53, 1.37], "O12": [10.03, 7.99, 9.27], "O13": [4.06, 9.84, 1.4], "O14": [8.69, 10.26, 9.32], "O15": [4.95, 9.19, 10.25], "O16": [3.38, 5.16, 2.85], "O17": [3.21, -0.17, 9.17], "O18": [5.85, 1.67, 1.12], "O20": [6.06, 5.04, 7.66], "O21": [6.45, 0.59, 9.36], "O22": [9.59, 0.04, 6.97], "O23": [9.79, 6.13, 5.32], "O24": [10.01, 3.07, 5.95], "O25": [3.57, 7.02, 5.0], "O26": [0.96, 5.04, 5.28], "O27": [10.17, 3.87, 3.42], "O29": [3.06, 3.95, 9.09], "O30": [0.04, 6.36, 7.58], "O31": [8.18, 2.08, 8.23], "O32": [9.39, 8.74, 0.8], "O33": [0.7, 9.88, 8.53], "O34": [7.3, 3.53, 5.51], "O35": [6.91, 9.33, 7.91], "O36": [0.72, 6.84, 10.16], "O38": [8.82, 1.23, 3.93], "O39": [1.79, 8.1, 6.71], "O40": [5.86, 5.01, 2.18], "O41": [2.26, 9.25, 3.57], "O42": [8.57, 7.54, 7.1], "O43": [1.84, 1.9, 10.59], "O44": [2.5, 8.13, 9.12], "O45": [1.76, 10.48, 5.76], "O47": [7.52, 6.46, 9.46], "O48": [4.72, 10.63, 7.45], "O49": [7.02, 0.17, 6.28], "O50": [6.76, 3.8, 9.9], "O51": [0.45, 8.18, 1.54], "O53": [2.83, 3.4, 5.39], "O55": [10.22, 5.76, 1.43], "O57": [3.06, 0.71, 3.51], "O58": [7.41, 2.88, 2.74], "O59": [0.34, 1.16, 5.39], "O60": [7.86, 5.5, 3.59], "O61": [7.43, 8.75, 10.7], "O62": [4.94, 2.91, 3.72], "O63": [4.29, 8.38, 6.97], "O64": [7.88, 9.19, 5.19], "O65": [10.58, -0.09, -0.28], "O66": [5.23, 7.68, 2.2], "O67": [4.81, 6.77, 8.64], "O68": [3.18, 5.39, 6.81], "O69": [5.68, 2.43, 7.52], "O71": [1.87, 9.95, 11.12], "O73": [8.86, 4.66, 7.63], "O74": [6.24, 7.46, 5.87], "Ta76": [4.5, 1.55, 2.64], "Ta77": [6.6, 2.02, 10.57], "Ta78": [6.46, 4.19, 3.84], "Ta79": [2.86, 3.35, -0.25], "Ta81": [2.41, 3.66, 7.32], "Ta83": [8.25, 8.12, 8.89], "Ta84": [9.68, 5.68, 3.26], "Ta85": [0.8, 6.36, 0.67], "Ta86": [7.96, 0.22, 7.88], "Ta87": [3.9, 9.23, 8.76], "Ta88": [5.65, 8.84, 0.72], "Ta90": [4.93, 6.4, 6.63], "Ta91": [5.86, 5.65, 9.72], "Ta93": [7.33, 3.59, 7.34], "Ta94": [10.27, 9.27, 2.44], "Ta96": [10.32, 2.19, 4.33], "Ta99": [0.69, 7.91, 8.38], "Ta100": [9.4, 8.16, 5.51], "Ta102": [2.85, 5.14, 4.69], "Ta103": [6.09, 9.45, 6.07], "Se105": [0.97, 6.59, 3.55]}}, {"charge": "0", "unpaired_electrons": 0, "lowest_of_the_charges_tried_at_fermi_levels": "above 3.37 eV and below 4.71 eV", "formation_energy_in_r2scan_ev": 5.46, "bonds_of_the_added_Se": "Ta at 2.54, Ta at 2.54, Ta at 2.68 Å", "unpaired_electrons_tried_in_either_method": [0], "starts": {"HSE06": 3, "r²SCAN": 11}, "largest_force_ev_per_angstrom": 0.018, "relaxed_positions_of_atoms_that_moved_over_0.15_angstrom": {"O1": [6.06, 0.54, 3.27], "O2": [2.94, 1.93, 7.37], "O3": [4.34, 4.87, -0.16], "O4": [5.17, 5.1, 4.98], "O8": [0.58, 1.09, 8.29], "O9": [0.42, 3.77, 7.84], "O10": [9.55, 7.72, 3.42], "O11": [3.43, 2.54, 1.32], "O12": [10.03, 8.08, 9.3], "O13": [4.07, 9.83, 1.41], "O14": [8.65, 10.3, 9.3], "O15": [4.96, 9.26, 10.24], "O16": [3.52, 5.18, 2.84], "O17": [3.21, -0.1, 9.14], "O18": [5.77, 1.59, 1.05], "O20": [6.13, 5.06, 7.64], "O21": [6.4, 0.63, 9.27], "O22": [9.58, 0.03, 6.95], "O23": [9.91, 6.12, 5.33], "O24": [10.09, 3.17, 5.82], "O25": [3.57, 6.98, 5.06], "O26": [1.21, 4.98, 5.84], "O27": [10.05, 3.74, 3.26], "O29": [2.85, 3.96, 9.03], "O30": [-0.08, 6.43, 7.68], "O31": [8.15, 2.08, 8.12], "O32": [9.33, 8.71, 0.84], "O33": [0.72, 9.89, 8.52], "O34": [7.32, 3.47, 5.4], "O35": [6.88, 9.33, 7.88], "O36": [0.78, 6.91, 10.17], "O39": [1.79, 8.06, 6.72], "O40": [5.98, 5.04, 2.06], "O41": [2.22, 9.15, 3.59], "O42": [8.58, 7.54, 7.1], "O43": [1.81, 1.9, 10.6], "O44": [2.56, 8.19, 9.1], "O45": [1.76, 10.46, 5.76], "O47": [7.58, 6.47, 9.46], "O48": [4.66, 10.69, 7.38], "O49": [7.02, 0.14, 6.21], "O50": [6.76, 3.79, 9.94], "O51": [0.46, 8.2, 1.49], "O52": [1.65, 4.66, 0.4], "O53": [2.8, 3.29, 5.25], "O55": [10.2, 5.79, 1.42], "O57": [3.06, 0.67, 3.48], "O58": [7.4, 2.86, 2.64], "O59": [0.33, 1.15, 5.39], "O60": [7.93, 5.48, 3.66], "O61": [7.43, 8.77, 10.67], "O62": [4.94, 2.94, 3.62], "O63": [4.34, 8.39, 6.97], "O64": [7.9, 9.15, 5.15], "O65": [10.59, -0.14, -0.29], "O66": [5.27, 7.67, 2.18], "O67": [4.85, 6.75, 8.62], "O68": [3.4, 5.21, 6.81], "O69": [5.65, 2.47, 7.42], "O71": [1.91, 9.98, 11.12], "O73": [8.83, 4.62, 7.61], "O74": [6.26, 7.43, 5.82], "Ta76": [4.46, 1.56, 2.59], "Ta77": [6.57, 2.0, 10.54], "Ta78": [6.49, 4.22, 3.74], "Ta79": [2.84, 3.38, -0.34], "Ta81": [2.2, 3.71, 7.23], "Ta83": [8.26, 8.15, 8.88], "Ta84": [9.77, 5.62, 3.28], "Ta85": [0.79, 6.35, 0.7], "Ta86": [7.93, 0.22, 7.83], "Ta87": [3.93, 9.31, 8.74], "Ta88": [5.66, 8.85, 0.71], "Ta90": [4.95, 6.41, 6.63], "Ta91": [5.92, 5.65, 9.7], "Ta93": [7.31, 3.57, 7.21], "Ta96": [10.28, 2.16, 4.28], "Ta98": [10.57, 4.77, 6.83], "Ta99": [0.71, 7.93, 8.43], "Ta100": [9.44, 8.12, 5.5], "Ta102": [2.94, 5.04, 4.7], "Ta103": [6.11, 9.42, 6.01], "Se105": [1.08, 6.14, 3.36]}}, {"charge": "−1", "unpaired_electrons": 1, "carriers": "on or beside the defect", "lowest_of_the_charges_tried_at_fermi_levels": "above 4.71 eV", "formation_energy_in_r2scan_ev": 9.13, "correction_included_in_hse06_ev": -0.04, "bonds_of_the_added_Se": "Ta at 2.53, Ta at 2.54, Ta at 2.67 Å", "atoms_with_most_spin": [{"atom": "Ta84", "spin": 0.61, "from_the_added_atom_angstrom": 2.5, "bonds": "O at 1.91, O at 1.97, O at 1.99, O at 2.18, O at 2.19, Se at 2.53 Å"}], "other_minima": [{"uncorrected_energy_over_this_in_hse06_ev": -0.27, "unpaired_electrons": 1, "carriers": "some trapped elsewhere in the film"}, {"uncorrected_energy_over_this_in_hse06_ev": 0.08, "unpaired_electrons": 1, "carriers": "some trapped elsewhere in the film"}], "unpaired_electrons_tried_in_either_method": [1], "starts": {"HSE06": 3, "r²SCAN": 13}, "largest_force_ev_per_angstrom": 0.025, "relaxed_positions_of_atoms_that_moved_over_0.15_angstrom": {"O1": [6.04, 0.53, 3.29], "O2": [2.91, 1.93, 7.37], "O3": [4.34, 4.87, -0.15], "O4": [5.19, 5.09, 5.0], "O9": [0.38, 3.78, 7.76], "O10": [9.5, 7.75, 3.4], "O11": [3.42, 2.54, 1.33], "O12": [10.03, 8.11, 9.31], "O13": [4.07, 9.83, 1.43], "O14": [8.64, 10.32, 9.31], "O15": [4.96, 9.25, 10.26], "O16": [3.54, 5.18, 2.84], "O17": [3.22, -0.1, 9.18], "O18": [5.73, 1.55, 1.04], "O20": [6.14, 5.05, 7.65], "O21": [6.39, 0.63, 9.28], "O22": [9.57, 0.02, 6.97], "O23": [9.94, 6.26, 5.34], "O24": [10.2, 3.29, 5.64], "O25": [3.58, 6.97, 5.08], "O26": [1.26, 5.1, 5.88], "O27": [10.01, 3.63, 3.05], "O29": [2.8, 3.95, 9.04], "O30": [-0.11, 6.44, 7.71], "O31": [8.15, 2.09, 8.13], "O32": [9.36, 8.7, 0.81], "O33": [0.75, 9.89, 8.52], "O34": [7.29, 3.34, 5.4], "O35": [6.85, 9.35, 7.9], "O36": [0.8, 6.92, 10.16], "O39": [1.79, 8.03, 6.73], "O40": [5.99, 5.04, 2.08], "O41": [2.23, 9.12, 3.61], "O42": [8.59, 7.64, 7.09], "O43": [1.81, 1.88, 10.62], "O44": [2.58, 8.2, 9.09], "O45": [1.78, 10.45, 5.78], "O47": [7.6, 6.47, 9.44], "O48": [4.63, 10.7, 7.38], "O49": [7.0, 0.14, 6.23], "O50": [6.77, 3.79, 9.98], "O51": [0.47, 8.17, 1.5], "O52": [1.65, 4.65, 0.4], "O53": [2.73, 3.3, 5.26], "O55": [10.22, 5.72, 1.35], "O57": [3.07, 0.64, 3.5], "O58": [7.36, 2.84, 2.62], "O59": [0.32, 1.12, 5.38], "O60": [7.94, 5.4, 3.8], "O61": [7.43, 8.78, 10.68], "O62": [4.91, 2.93, 3.65], "O63": [4.34, 8.39, 6.99], "O65": [10.59, -0.14, -0.28], "O66": [5.29, 7.66, 2.19], "O67": [4.85, 6.74, 8.64], "O68": [3.44, 5.17, 6.83], "O69": [5.62, 2.47, 7.43], "O71": [1.9, 9.96, 11.14], "O73": [8.83, 4.61, 7.49], "O74": [6.28, 7.42, 5.86], "Ta76": [4.45, 1.55, 2.6], "Ta77": [6.55, 2.0, 10.56], "Ta78": [6.49, 4.22, 3.76], "Ta79": [2.83, 3.37, -0.33], "Ta81": [2.16, 3.73, 7.23], "Ta83": [8.27, 8.16, 8.87], "Ta84": [9.76, 5.59, 3.25], "Ta85": [0.77, 6.33, 0.7], "Ta86": [7.92, 0.22, 7.85], "Ta87": [3.95, 9.32, 8.75], "Ta88": [5.67, 8.84, 0.73], "Ta90": [4.95, 6.4, 6.65], "Ta91": [5.94, 5.64, 9.71], "Ta93": [7.29, 3.55, 7.19], "Ta95": [4.42, 1.3, 8.21], "Ta96": [10.3, 2.19, 4.15], "Ta99": [0.71, 7.93, 8.44], "Ta102": [2.95, 5.04, 4.7], "Ta103": [6.12, 9.41, 6.01], "Se105": [1.07, 6.07, 3.34]}}]}